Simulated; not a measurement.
{"formula": "Ga2SnSe4", "space_group": "Cccm", "property": "refractive index and optical absorption", "method": {"name": "r²SCAN+rVV10 by independent particles, moved to HSE06's gap, without excitons, local fields, phonons or spin–orbit coupling", "program": "dft", "known_error": "In our tests on 54 crystals with direct gaps over 1.2 eV, it missed the refractive index measured below the gap by 3% on average, while Abbe numbers were about a quarter too high, and absorption near the edge was often only half the measured."}, "notes": ["The onsets share the error of HSE06's gap. In our tests on 150 semiconductors to which it gave 1 to 4 eV, HSE06 missed the measured gap by 0.3 eV on average, and was up to about 1 eV too narrow in ionic ones.", "Coordinates of k are in the reciprocal axes of the conventional cell.", "The remaining notes are on the crystal's structure and ground state.", "The gap in r²SCAN+rVV10 is typically 20 to 30% too narrow, by our tests."], "structure": {"cell": {"a": 6.26, "b": 10.628, "c": 10.673}, "sites": [["Ga", "8l", 0.0017, 0.2622, 0], ["Sn", "4a", 0, 0, 0.25], ["Se", "8k", 0.25, 0.25, 0.1736], ["Se", "8l", 0.2325, 0.9227, 0]], "relaxed_in": "r²SCAN+rVV10", "starting_structure": "a calculated one from the Alexandria database"}, "values": {"refractive_index_at_long_wavelengths": 3.04, "electronic_permittivity": 9.26, "refractive_index_at_589_nm": 3.63, "refractive_index_at_589_nm_by_polarisation": {"along a": 3.39, "along b": 3.59, "along c": 3.88}, "birefringence_at_long_wavelengths": 0.046, "birefringence_at_589_nm": 0.495, "abbe_number": null, "onset_of_direct_absorption_at_1_per_μm_eV": 2.13, "onset_above_band_gap_eV": 0.11, "onset_of_direct_absorption_at_10_per_μm_eV": 2.66, "direct_absorption_at_589_nm_per_μm": 0, "efficiency_of_an_ideal_solar_cell_0.5_μm_thick_by_direct_absorption_percent": 18.6}, "ground_state": {"method": "r²SCAN+rVV10", "program": "dft", "energy_above_hull_meV_per_atom": 38, "magnetic_order": "none"}, "notes_on_the_results": {"notes": ["Every transition is moved up by 0.40 eV, which makes the least direct gap 2.11 eV, as in HSE06. The band gap in HSE06 is 2.02 eV, and without phonons nothing is absorbed between the two.", "The transition across r²SCAN+rVV10's least direct gap, at a point near k = (0.24, 1, 0), is allowed: its Kane energy 2|p|²/m is 2.75 eV, as a mean over polarisations (0.00 along a, 0.00 along b and 8.3 along c).", "Some polarisation reaches 1 per μm at 2.11 eV, and at 2.52 eV all of them do, a spread of 0.41 eV. By axis, it is first reached at 2.52 eV along a, 2.46 eV along b and 2.11 eV along c.", "Up to 9 eV, the mean ε₂, smoothed by 0.1 eV, has a peak of 15 at 4.1 eV.", "The mean index rises by 0.3888 from 656 to 486 nm, for an Abbe number of 6.8, which doesn't count, since the crystal absorbs at or near those wavelengths.", "Sunlight (AM1.5G) offers 14.2 mA/cm² above the band gap of 2.02 eV, of which a film 500 nm thick on a mirror, with no reflection at its front, absorbs 11.8 by direct transitions. With only the radiative loss of a perfect absorber with that gap, a film's efficiency would be 18.6%."]}, "run_times": {"this_property": ["HSE06 single point with band energies (14 atoms, 32 k-points, bands at 4 k-points): 30 s on 16 vCPUs (AMD EPYC).", "r²SCAN+rVV10 single point with independent-particle optics (14 atoms, 48 k-points, 24-point k-mesh for the optics, 169 bands, k·p interpolation between the k-points): 94 s on 4 vCPUs (AMD EPYC).", "r²SCAN+rVV10 single point with independent-particle optics (14 atoms, 48 k-points, 1 k-point for the optics, 25 empty bands): 32 s on 4 vCPUs (AMD EPYC).", "Together these used 16 vCPU-minutes."]}}